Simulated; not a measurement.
{"formula": "Sc2RuIn", "space_group": "P4/mmm", "property": "core-level binding energy in X-ray photoemission", "of": {"line": "Ru 3d5/2"}, "method": {"name": "HSE06 without the valence electrons' spin–orbit coupling, with a core electron lifted to the Fermi level on one atom in a supercell of 32 atoms, and the valence electrons relaxed (ΔSCF)", "program": "dft", "known_error": "In our tests without moments, this calculation in HSE06 put 15 measured lines of elements past Ti too low by 0.4 to 2.8 eV, so only differences between one element's crystals should be set against measurements."}, "notes": ["The energies are the calculation's own, with no measured line to set their scale. In the supercell, the DFT code's search for a lower state of the electrons was off. Satellites, vibrations and surfaces are left out."], "structure": {"cell": {"a": 3.297, "c": 7.113}, "sites": [["Sc", "2g", 0, 0, 0.2117], ["Ru", "1c", 0.5, 0.5, 0], ["In", "1d", 0.5, 0.5, 0.5]], "relaxed_in": "r²SCAN", "starting_structure": "a measured one from the Crystallography Open Database"}, "values": {"binding_energy_from_the_fermi_level_eV": 277.76, "counted_from": "the Fermi level"}, "ground_state": {"method": "r²SCAN", "program": "dft", "energy_above_hull_meV_per_atom": 0, "magnetic_order": "none"}, "notes_on_the_results": {"notes": ["The same calculation in plain r²SCAN gives 279.67 eV. Part of that difference is the core's own, and alike in all of the element's crystals."]}, "run_times": {"this_property": ["HSE06 single point (4 atoms, 600 k-points): 1.9 min on 16 vCPUs (Intel Xeon).", "HSE06 ΔSCF core-level binding energy from a ground state and a spin-polarised core-hole run (32 atoms, 75 k-points): 13 min on 32 vCPUs (AMD EPYC).", "r²SCAN single point (4 atoms, 600 k-points): 5 s on 4 vCPUs (Intel Xeon).", "r²SCAN ΔSCF core-level binding energy from a ground state and a spin-polarised core-hole run (32 atoms, 75 k-points): 53 s on 16 vCPUs (Intel Xeon).", "Together these used 7.8 vCPU-hours."]}}